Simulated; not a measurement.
{"formula": "Fe3NiIr4", "space_group": "I4/mmm", "property": "altermagnetism and spin splitting", "method": {"name": "r²SCAN", "program": "dft", "known_error": "Its classing of a given order agreed with a second analysis for all 137 antiferromagnets in our tests, so it is as sure as the calculated order and structure."}, "notes": ["The values leave out spin–orbit coupling.", "The remaining notes are on the crystal's structure and ground state.", "r²SCAN puts the magnetic metals Cr, Fe and Co too low in energy beside many of their compounds, so one that has been made can seem unstable, most of all where that element is among its competing phases.", "r²SCAN can give a metal moments that are too large, or that the real one lacks, and can choose the wrong order."], "values": {"is_altermagnet": false, "largest_spin_moment_within_a_sphere_μB": 3.26}, "structure": {"cell": {"a": 3.908, "c": 13.736}, "sites": [["Fe", "2a", 0, 0, 0], ["Fe", "4e", 0, 0, 0.2503], ["Ni", "2b", 0, 0, 0.5], ["Ir", "8g", 0, 0.5, 0.1248]], "relaxed_in": "r²SCAN", "starting_structure": "a calculated one from the Alexandria database"}, "ground_state": {"method": "r²SCAN", "program": "dft", "energy_above_hull_meV_per_atom": 28, "magnetic_order": "antiferromagnetic"}, "notes_on_the_results": {"notes": ["In the calculated order, spins are opposed in half of the Fe1–Ni pairs at 2.76 Å and in half of the Fe2–Fe2 pairs at 2.76 Å. An element's sites are numbered as they come in the structure. The real crystal's pattern can be another.", "It isn't an altermagnet, since a translation takes one spin's atoms to the other's, which makes the two spins' bands the same at every k-point. None of the orders that were searched is one."]}}